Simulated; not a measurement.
{"formula": "Ba5SrMg6", "space_group": "Immm", "property": "electric field gradients and quadrupole couplings", "method": {"name": "r²SCAN", "program": "dft", "known_error": "In our tests on 74 crystals, 83 quadrupole couplings of various elements lay typically 10% from the measured ones, and within 25% four times in five, though small ones can be far off."}, "notes": ["The gradients are for atoms at rest. Vzz is the tensor's principal value of largest size. A coupling is the size of eQVzz/h, for the isotope's tabulated quadrupole moment Q (Stone, IAEA, INDC(NDS)-0833, 2021). A site's number counts its element's sites in the structure's order."], "caution": "Some of these results are doubtful; see the notes after them.", "values": {"sites": {"Ba1": {"Vzz_1e21_V_per_m2": -1.63, "asymmetry": 0.01, "isotope": "137Ba", "quadrupole_coupling_size_MHz": 9.29, "highest_NQR_line_MHz": 4.64}, "Ba2": {"Vzz_1e21_V_per_m2": 1.09, "asymmetry": 0.34, "isotope": "137Ba", "quadrupole_coupling_size_MHz": 6.21, "highest_NQR_line_MHz": 3.16}, "Ba3": {"Vzz_1e21_V_per_m2": null}, "Sr": {"Vzz_1e21_V_per_m2": 0.68, "asymmetry": 0.44, "isotope": "87Sr", "quadrupole_coupling_size_MHz": 5.04, "highest_NQR_line_MHz": 0.826}, "Mg1": {"Vzz_1e21_V_per_m2": -0.13, "asymmetry": 0.47, "Vzz_axis": "along a", "isotope": "25Mg", "quadrupole_coupling_size_MHz": 0.604, "highest_NQR_line_MHz": 0.174}, "Mg2": {"Vzz_1e21_V_per_m2": -0.11, "asymmetry": 0.63, "Vzz_axis": "along its bonds to Ba and Sr", "isotope": "25Mg", "quadrupole_coupling_size_MHz": 0.514, "highest_NQR_line_MHz": 0.145}}}, "structure": {"cell": {"a": 6.157, "b": 8.662, "c": 18.491}, "sites": [["Ba", "2a", 0, 0, 0], ["Ba", "4i", 0, 0, 0.3296], ["Ba", "4j", 0.5, 0, 0.1648], ["Sr", "2d", 0.5, 0, 0.5], ["Mg", "4h", 0, 0.2337, 0.5], ["Mg", "8l", 0, 0.258, 0.1633]], "relaxed_in": "r²SCAN", "starting_structure": "a calculated one from the Alexandria database"}, "ground_state": {"method": "r²SCAN", "program": "dft", "energy_above_hull_meV_per_atom": 31, "magnetic_order": "none"}, "notes_on_the_results": {"notes": ["In 10²¹ V/m², Vzz comes out as −0.14 (asymmetry 0.62) at Ba3. That isn't given as a value, since it changes much with the k-points.", "At Mg1, a coarser mesh of k-points changes the gradient by 13%.", "At Mg2, a coarser mesh of k-points changes the gradient by 20%.", "At Ba1, Ba2 and Sr, a coarser mesh of k-points may change the gradient by up to a quarter, or by 0.04 × 10²¹ V/m² where it is small."]}, "run_times": {"this_property": ["r²SCAN single point with electric field gradients, 2 runs (12 atoms): 11 s (200 k-points) and 15 s (384 k-points) on 16 vCPUs (AMD EPYC)."]}}